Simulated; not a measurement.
{"material": "amorphous SiO₂/largely crystalline HfO₂ with an oxide layer of 75% Rb and 25% Ga", "family": "dipole layers between amorphous silica and largely crystalline hafnia", "design": {"dopant": "Ga", "codopant": "Rb", "share": 75}, "added_cations_1e14_per_cm2": {"Ga": 1.81, "Rb": 5.44}, "method": "Learned potentials made this structure. NEP89 quenched the two films, and PET-MAD relaxed them, and then, with every mass set to 25 u, melted the middle of the stack at 5000 K, held it at 3200 K for 4.5 ps, cooled it to 1400 K in 9 ps and then to 100 K, and relaxed it. r²SCAN at 500 eV (PAW, Γ point, dipole correction) then relaxed it for up to 12 steps, towards 0.12 eV/Å. Atoms tagged 0 stayed where the potentials put them, and those tagged 2 moved as one body. The undoped stacks' and crystalline oxides' values were calculated beforehand in the DFT code, with the same PAW files. A threshold shift is the vacuum step of a blank, which is the same stack with a layer of HfO₂, less this stack's.", "check_against_measurements": "This method missed its check: for six elements, differences between mean shifts were 0.32 V off, where 0.25 was allowed and predicting no change gives 0.44. That supports a large change's direction, and not its size. The other quantities are unchecked. No measured shift was compared for Ga. No measured shift was compared for Rb.", "limits": "There is no silicon channel, gate metal or fixed charge, and the layer was put at the interface by hand. The potentials have no explicit long-range electrostatics. PET-MAD's energies favour large dipoles more than r²SCAN's do, so it probably exaggerates differences between layers. The slab's free faces can set its gap. The melt's height is fixed by an assumed volume for each oxide, which the added thickness mostly repeats.", "note": "This is one small glass. Its step scatters from glass to glass by 0.6 to 1.2 V, depending on the layer, so only the mean of many is a prediction. A state's shares are as the DFT code divides it among the atoms, and another division would give other shares.", "zero_of_the_shifts": "The blank only adds HfO₂ to HfO₂, which should shift nothing, yet its vacuum step lies 0.26 ± 0.05 V from that of the stack with no layer, for an unknown cause. So the zero of these shifts is unsure by about that much, and those from the blank were mostly more negative than the measured ones.", "threshold_shift_of_all_cells_V": {"mean": -1.394, "standard_error": 0.114, "cells": 125, "mean_from_the_stack_with_no_layer": -1.127}, "r2SCAN": {"vacuum_step_hafnia_less_silica_eV": -1.66, "slab_gap_eV": 2.705, "highest_filled_state_shares": {"O": 0.94, "Si": 0.03, "Hf": 0.0, "Rb": 0.02, "Ga": 0.0}, "lowest_empty_state_shares": {"O": 0.46, "Si": 0.0, "Hf": 0.43, "Rb": 0.1, "Ga": 0.01}, "threshold_shift_V": -0.029, "largest_force_left_eV_per_angstrom": 0.054, "dopants": {"Ga": {"effective_coordination_number": 3.95, "oxygen_bond_angstrom": 1.85, "share_of_its_oxygens_on_Si": 0.29, "share_of_its_oxygens_on_Hf": 0.71}, "Rb": {"effective_coordination_number": 5.72, "oxygen_bond_angstrom": 2.957, "share_of_its_oxygens_on_Si": 0.71, "share_of_its_oxygens_on_Hf": 0.29}}, "Si_O_Si_bridges": 45, "oxygens_on_one_Si": 6, "O_O_bonds": 0}, "structure_from_the_learned_potentials": {"cell_angstrom": [10.5, 10.5, 29.0], "elements": "O O O O O O O O O Si O O Si Si O Si Si Si O O O O O O O Si O O O O O Si O O O O O O O O O O Si Si Si O Si O O O Si O O O Si Si O O Si Si Si O Si O Si Si O O Si O Si Si O Hf O O O O O O O Hf Hf O O O Hf Hf O Hf O O O Hf Hf O Hf O O O Hf O O O O O O Hf O O O O Hf O O Hf O Hf Hf O O O O Hf O Hf O O O O O Hf O Hf Hf O Hf Hf O Hf O Hf O O Rb Rb Rb Ga O O O O O Rb Rb Ga Rb O", "tags": "10010001001010111010110111011000110111100011001000000010111011111011000022212112122111212112221111111212121121222111112212211211122222122122212211111111111111", "positions_angstrom": [[2.335, 2.329, 10.315], [7.977, 2.748, 6.788], [0.426, 9.484, 7.37], [1.6, 1.667, 12.76], [2.584, 2.646, 5.66], [4.185, 0.449, 6.122], [9.515, 9.741, 5.184], [1.697, 5.56, 9.869], [2.039, 4.202, 7.687], [7.746, 1.691, 7.983], [0.007, 10.045, 12.239], [6.371, 1.012, 7.527], [2.636, 1.045, 9.376], [0.568, 9.525, 5.744], [8.309, 3.99, 14.622], [5.341, 5.217, 9.65], [1.539, 6.164, 11.43], [9.56, 9.828, 8.158], [6.37, 9.916, 10.183], [1.297, 8.131, 5.246], [8.606, 6.047, 10.08], [4.212, 0.708, 9.48], [8.597, 4.931, 5.546], [8.715, 8.161, 11.797], [7.503, 1.911, 9.596], [2.387, 2.832, 11.892], [0.085, 3.268, 6.158], [7.969, 5.89, 12.749], [5.784, 6.368, 10.597], [8.351, 9.051, 7.402], [9.152, 0.88, 7.988], [5.559, 10.349, 6.78], [2.529, 6.512, 12.63], [10.411, 6.085, 11.913], [2.138, 6.81, 7.422], [1.818, 10.277, 9.964], [9.59, 9.476, 9.72], [5.83, 1.477, 11.608], [1.619, 4.2, 12.046], [9.245, 4.48, 8.13], [2.243, 1.184, 7.813], [7.773, 6.522, 7.498], [8.905, 6.549, 11.586], [2.381, 9.053, 10.906], [9.147, 3.828, 6.622], [1.614, 5.299, 5.364], [5.339, 3.021, 11.767], [8.038, 7.598, 5.161], [1.598, 0.23, 5.411], [6.657, 4.666, 8.757], [1.607, 3.85, 6.168], [4.051, 5.562, 8.68], [10.165, 6.702, 6.526], [6.602, 9.758, 5.64], [6.976, 0.817, 10.714], [1.216, 6.734, 6.087], [1.077, 10.343, 14.631], [5.893, 5.116, 14.334], [4.9, 9.729, 9.528], [2.69, 1.112, 6.243], [7.25, 4.674, 13.562], [1.397, 7.819, 10.803], [9.299, 9.592, 11.299], [3.921, 8.768, 10.379], [1.302, 0.081, 13.09], [8.066, 5.465, 8.678], [4.945, 3.797, 10.433], [8.263, 0.34, 11.577], [8.619, 6.443, 6.125], [5.19, 9.317, 8.011], [2.451, 5.576, 8.435], [8.099, 9.102, 5.791], [5.56, 4.006, 22.022], [4.091, 7.506, 23.409], [2.795, 2.26, 23.784], [4.175, 5.662, 19.705], [5.237, 9.256, 23.835], [7.004, 5.846, 20.157], [1.463, 4.003, 18.242], [8.09, 4.008, 21.832], [7.221, 5.41, 16.774], [6.677, 5.756, 22.313], [1.426, 2.259, 22.309], [9.466, 2.294, 20.017], [6.396, 3.943, 18.648], [9.756, 7.71, 18.112], [1.428, 9.258, 22.307], [0.472, 5.986, 18.222], [10.489, 2.256, 23.836], [3.081, 0.556, 19.656], [9.165, 3.371, 17.724], [2.796, 9.261, 23.782], [2.794, 5.762, 23.783], [4.091, 0.506, 23.412], [8.122, 3.954, 19.667], [4.468, 0.349, 18.073], [2.891, 4.088, 19.727], [4.504, 7.676, 18.158], [5.818, 2.517, 16.332], [1.67, 2.252, 20.189], [5.67, 9.26, 18.677], [2.841, 7.508, 21.825], [1.704, 9.295, 20.152], [5.236, 5.756, 23.835], [1.686, 0.584, 18.194], [8.045, 5.759, 23.788], [6.94, 2.079, 20.139], [5.771, 2.034, 18.275], [0.31, 4.009, 22.023], [9.499, 9.275, 20.048], [0.312, 7.508, 22.022], [10.489, 9.258, 23.835], [9.342, 7.508, 23.415], [1.746, 7.622, 18.144], [9.418, 5.595, 19.473], [5.751, 5.951, 18.302], [2.542, 9.699, 12.424], [0.407, 9.326, 18.605], [4.09, 4.005, 23.413], [8.091, 0.508, 21.83], [10.405, 5.546, 16.365], [8.047, 2.26, 23.79], [8.092, 7.507, 21.83], [0.318, 2.237, 18.574], [1.664, 5.839, 20.125], [6.678, 2.258, 22.315], [4.201, 9.3, 20.076], [7.015, 0.374, 18.145], [4.497, 5.076, 16.979], [2.84, 0.508, 21.826], [5.563, 0.508, 22.022], [9.343, 0.506, 23.413], [0.312, 0.508, 22.018], [1.426, 5.759, 22.309], [3.109, 7.508, 19.675], [5.237, 2.257, 23.839], [6.679, 9.257, 22.312], [8.334, 0.49, 19.732], [5.565, 7.507, 22.021], [9.341, 4.007, 23.416], [8.046, 9.26, 23.787], [8.372, 7.481, 19.677], [2.838, 4.008, 21.828], [10.488, 5.758, 23.837], [9.923, 3.253, 10.667], [3.525, 0.776, 15.427], [0.335, 7.623, 14.374], [5.84, 4.332, 15.995], [6.975, 9.296, 20.228], [9.724, 0.487, 18.127], [6.994, 7.689, 18.248], [6.699, 3.595, 12.474], [4.084, 2.447, 19.41], [5.058, 7.524, 12.753], [2.642, 4.819, 14.693], [8.822, 4.636, 16.321], [8.567, 1.147, 15.428], [3.914, 2.868, 12.581]]}, "structure_after_r2SCAN": {"cell_angstrom": [10.5, 10.5, 29.0], "elements": "O O O O O O O O O Si O O Si Si O Si Si Si O O O O O O O Si O O O O O Si O O O O O O O O O O Si Si Si O Si O O O Si O O O Si Si O O Si Si Si O Si O Si Si O O Si O Si Si O Hf O O O O O O O Hf Hf O O O Hf Hf O Hf O O O Hf Hf O Hf O O O Hf O O O O O O Hf O O O O Hf O O Hf O Hf Hf O O O O Hf O Hf O O O O O Hf O Hf Hf O Hf Hf O Hf O Hf O O Rb Rb Rb Ga O O O O O Rb Rb Ga Rb O", "tags": "10010001001010111010110111011000110111100011001000000010111011111011000022212112122111212112221111111212121121222111112212211211122222122122212211111111111111", "positions_angstrom": [[2.399, 2.411, 10.275], [7.977, 2.748, 6.788], [0.426, 9.484, 7.37], [1.617, 1.781, 12.698], [2.584, 2.646, 5.66], [4.185, 0.449, 6.122], [9.515, 9.741, 5.184], [1.686, 5.627, 9.849], [2.039, 4.202, 7.687], [7.746, 1.691, 7.983], [0.031, 10.16, 12.236], [6.371, 1.012, 7.527], [2.666, 1.096, 9.367], [0.568, 9.525, 5.744], [8.266, 4.265, 14.6], [5.344, 5.227, 9.644], [1.578, 6.231, 11.406], [9.56, 9.828, 8.158], [6.364, 9.938, 10.197], [1.297, 8.131, 5.246], [8.658, 6.105, 10.03], [4.24, 0.743, 9.463], [8.597, 4.931, 5.546], [8.796, 8.223, 11.795], [7.501, 1.925, 9.596], [2.441, 2.925, 11.845], [0.085, 3.268, 6.158], [7.983, 5.98, 12.629], [5.79, 6.377, 10.587], [8.351, 9.051, 7.402], [9.152, 0.88, 7.988], [5.559, 10.349, 6.78], [2.597, 6.616, 12.572], [10.454, 6.126, 11.889], [2.138, 6.81, 7.422], [1.831, 10.361, 9.995], [9.62, 9.517, 9.724], [5.859, 1.508, 11.637], [1.695, 4.298, 11.999], [9.245, 4.48, 8.13], [2.243, 1.184, 7.813], [7.773, 6.522, 7.498], [8.969, 6.619, 11.524], [2.381, 9.122, 10.92], [9.147, 3.828, 6.622], [1.614, 5.299, 5.364], [5.373, 3.057, 11.771], [8.038, 7.598, 5.161], [1.598, 0.23, 5.411], [6.657, 4.666, 8.757], [1.607, 3.85, 6.168], [4.051, 5.562, 8.68], [10.165, 6.702, 6.526], [6.602, 9.758, 5.64], [6.981, 0.838, 10.715], [1.216, 6.734, 6.087], [1.115, 10.547, 14.624], [5.857, 5.39, 14.135], [4.903, 9.755, 9.519], [2.69, 1.112, 6.243], [7.222, 4.839, 13.467], [1.384, 7.899, 10.805], [9.338, 9.663, 11.297], [3.909, 8.818, 10.378], [1.327, 0.215, 13.074], [8.066, 5.465, 8.678], [4.972, 3.802, 10.427], [8.262, 0.368, 11.588], [8.619, 6.443, 6.125], [5.19, 9.317, 8.011], [2.451, 5.576, 8.435], [8.099, 9.102, 5.791], [5.594, 4.624, 21.822], [4.124, 8.124, 23.209], [2.829, 2.878, 23.584], [4.195, 6.27, 19.518], [5.271, 9.874, 23.635], [7.023, 6.462, 19.948], [1.482, 4.599, 18.044], [8.124, 4.626, 21.632], [7.202, 5.996, 16.549], [6.711, 6.374, 22.113], [1.46, 2.877, 22.109], [9.499, 2.888, 19.863], [6.415, 4.541, 18.458], [9.773, 8.307, 17.916], [1.461, 9.876, 22.107], [0.474, 6.577, 18.036], [10.522, 2.874, 23.636], [3.088, 1.161, 19.463], [9.148, 3.963, 17.61], [2.83, 9.879, 23.582], [2.828, 6.38, 23.583], [4.124, 1.124, 23.212], [8.145, 4.555, 19.474], [4.473, 0.947, 17.915], [2.919, 4.699, 19.522], [4.519, 8.274, 17.973], [5.746, 3.049, 16.19], [1.692, 2.866, 19.997], [5.681, 9.861, 18.502], [2.874, 8.126, 21.625], [1.725, 9.907, 19.936], [5.269, 6.374, 23.635], [1.705, 1.208, 17.997], [8.079, 6.377, 23.588], [6.973, 2.69, 19.947], [5.773, 2.622, 18.121], [0.344, 4.627, 21.823], [9.531, 9.884, 19.832], [0.345, 8.126, 21.822], [10.523, 9.876, 23.635], [9.375, 8.126, 23.215], [1.764, 8.209, 17.944], [9.435, 6.204, 19.294], [5.766, 6.556, 18.105], [2.546, 9.783, 12.437], [0.431, 9.928, 18.38], [4.123, 4.623, 23.213], [8.124, 1.126, 21.63], [10.372, 6.062, 16.213], [8.081, 2.878, 23.59], [8.126, 8.125, 21.63], [0.333, 2.844, 18.406], [1.683, 6.444, 19.926], [6.712, 2.876, 22.115], [4.224, 9.897, 19.899], [7.026, 0.969, 17.962], [4.486, 5.653, 16.824], [2.874, 1.126, 21.626], [5.596, 1.126, 21.823], [9.377, 1.124, 23.213], [0.346, 1.126, 21.819], [1.46, 6.377, 22.109], [3.121, 8.113, 19.472], [5.271, 2.875, 23.639], [6.712, 9.875, 22.112], [8.364, 1.096, 19.532], [5.598, 8.125, 21.822], [9.374, 4.625, 23.216], [8.08, 9.878, 23.588], [8.387, 8.095, 19.468], [2.872, 4.626, 21.628], [10.522, 6.376, 23.637], [10.007, 3.303, 10.608], [3.534, 1.221, 15.274], [0.494, 7.84, 14.183], [5.815, 4.852, 15.87], [7.006, 9.896, 20.032], [9.74, 1.104, 17.934], [7.015, 8.3, 18.035], [6.718, 3.638, 12.496], [4.101, 3.054, 19.25], [5.14, 7.697, 12.673], [2.646, 5.006, 14.627], [8.794, 5.148, 16.163], [8.508, 1.483, 15.261], [3.946, 2.922, 12.581]]}, "run_times": ["melt and quench of 2 cells with the learned potential PET-MAD, 64 runs (158 atoms): 2,617 to 5,335 s each on 4 vCPUs (AMD EPYC, Intel Xeon).", "r²SCAN relaxation, 125 runs (158 atoms): 124 to 1,173 s each on 16 vCPUs (AMD EPYC, Intel Xeon).", "HSE06 single point, 4 runs (158 atoms): 615 to 832 s each on 16 vCPUs (Intel Xeon)."]}